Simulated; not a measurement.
{"formula": "SnGeVO6", "space_group": "P4_2nm", "property": "magnetic ordering temperature, exchange couplings and magnons", "method": {"name": "r²SCAN+U (U = 1 eV on V) fit to collinear orders' energies, with a classical Monte Carlo", "program": "The DFT code and UppASD 6.0.2", "known_error": "On oxides and fluorides with a U it was mostly too low, and came within a quarter of the measured ordering temperature for 7 of 9 in our first test but only 1 of 11 in a second, where it gave 0.1 to 2 times the measured one, and it was far too high for a ferromagnetic iodide."}, "notes": ["The couplings are from the energies of collinear orders, with the relaxed crystal held. 14 runs were made, in cells of up to 36 atoms. The k-meshes have 24 to 75 points.", "The magnons are from linear spin-wave theory without anisotropy.", "The Curie–Weiss temperature is much rougher than an ordering temperature, and can have the wrong sign where couplings compete.", "A coupling's neighbours are the number of such pairs that an atom of its first site has, on average.", "With the same couplings, quantum spins S would have mean-field and Curie–Weiss temperatures (S + 1)/S times as large as these classical ones.", "With a U the couplings and magnons may still be too strong. Classical spins order too low, which can hide that in the temperature.", "The values leave out spin–orbit coupling.", "The remaining notes are on the crystal's structure and ground state.", "r²SCAN+U can choose the wrong magnetic order, or give one to a crystal that really has none.", "A U can give moments to a compound with one d electron that really has none, as it does the metal SrVO₃, and VO₂, whose ions really pair."], "structure": {"cell": {"a": 4.534, "c": 9.077}, "sites": [["Sn", "2a", 0, 0, 0], ["Ge", "2a", 0, 0, 0.3342], ["V", "2a", 0, 0, 0.6663], ["O", "4c", 0.1835, 0.1835, 0.4981], ["O", "4c", 0.2012, 0.2012, 0.178], ["O", "4c", 0.2051, 0.2051, 0.8273]], "relaxed_in": "r²SCAN+U (U = 1 eV on V)", "starting_structure": "a calculated one from the Alexandria database"}, "values": {"neel_temperature_K": 15, "mean_field_temperature_K": 19, "curie_weiss_temperature_K": -16, "model_keeps_the_order": true, "magnon_bandwidth_meV": 11, "fastest_magnon_speed_km_per_s": 6.0, "slowest_magnon_speed_km_per_s": 3.3, "mean_spins_with_what_they_induce_μB": {"V": 1.0}, "chief_couplings": [{"pair": "V–V", "distance_Å": 4.53, "neighbours": 4, "spins": "parallel", "J_meV": 0.15}, {"pair": "V–V", "distance_Å": 5.56, "neighbours": 4, "spins": "opposed", "J_meV": -0.67}, {"pair": "V–V", "distance_Å": 5.56, "neighbours": 4, "spins": "opposed", "J_meV": -0.45}, {"pair": "V–V", "distance_Å": 6.41, "neighbours": 2, "spins": "parallel", "J_meV": -0.07}, {"pair": "V–V", "distance_Å": 9.08, "neighbours": 2, "spins": "parallel", "J_meV": -0.03}]}, "ground_state": {"method": "r²SCAN+U", "program": "dft", "energy_above_hull_meV_per_atom": 23, "magnetic_order": "antiferromagnetic"}, "notes_on_the_results": {"notes": ["They are fitted to E = −Σ J e·e over pairs of unit vectors, so a positive J favours parallel spins. There are 5 couplings, out to 9.1 Å, which take in those of longer bonds. The fit has no separate term for 3 bonds within that reach. The fit misses the energies by 0.02 meV per spin, where those energies span 4.5 meV per spin.", "All of one atom's couplings add up to: V +4.88 meV. In such a sum each counts as positive where it favours this order. In the model, parallel spins lie 4.5 meV per spin above this order, with the structure held.", "In the model this order is stable against every small turn, so no spiral, canting or other order lies lower."]}, "run_times": {"this_property": ["r²SCAN+U single point, 9 runs (spin-polarised): from 18 s (18 atoms, 75 k-points) to 60 s (36 atoms, 36 k-points) on 4 vCPUs (AMD EPYC), summing to 6.2 min.", "r²SCAN+U single point, 5 runs (36 atoms, spin-polarised): from 12 s (24 k-points) to 30 s (32 k-points) on 16 vCPUs (AMD EPYC), summing to 1.8 min.", "UppASD, classical Heisenberg Monte Carlo temperature scan with the model's ground state and spin waves (2 spins and 16 couplings per cell, supercells of some thousands of spins): 26 s on 16 vCPUs (AMD EPYC).", "Together these used 61 vCPU-minutes."]}}